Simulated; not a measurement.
{"formula": "Ni2SiO4", "space_group": "Fd-3m", "property": "relaxed structure and ground state", "method": {"name": "vdW-DF3-opt2", "program": "VASP 6.6.1", "in_general": "The crystal is relaxed with density functional theory in VASP, a plane-wave PAW code, using vdW-DF3-opt2, a nonlocal van der Waals functional, with spin. DFT starts from a learned potential's guess (PET-MAD or PET-OMat) where that lies near the starting structure, and from the starting structure too where the guess goes far. A few collinear magnetic orders are tried wherever a moment survives, and the relaxation keeps the starting symmetry unless such an order lowers it. All this is at 0 K, for perfectly ordered crystals, without zero-point energy, spin–orbit coupling or a Hubbard U. VASP gives the energies, forces and stresses, and our own optimiser moves the atoms and the cell, with the stress corrected for the finite cutoff.", "caveats": ["This functional's exchange is a GGA's, which makes a magnetic insulator's gap far too narrow, or closes it. In our test rev-vdW-DF2 gave NiCl₂ 1.0 eV, where HSE06 gave 4.2."]}, "notes": ["This functional's exchange is a GGA's, which makes a magnetic insulator's gap far too narrow, or closes it. In our test rev-vdW-DF2 gave NiCl₂ 1.0 eV, where HSE06 gave 4.2."], "structure": {"origin_choice": 2, "cell": {"a": 8.066}, "sites": [["Ni", "16c", 0, 0, 0], ["Si", "8b", 0.375, 0.375, 0.375], ["O", "32e", 0.2556, 0.2556, 0.2556]], "relaxed_in": "vdW-DF3-opt2", "starting_structure": "a measured one from the Crystallography Open Database", "before_relaxation": {"space_group": "Fd-3m", "origin_choice": 2, "cell": {"a": 8.045}, "sites": [["Ni", "16c", 0, 0, 0], ["Si", "8b", 0.375, 0.375, 0.375], ["O", "32e", 0.2561, 0.2561, 0.2561]]}}, "values": {"volume_Å3_per_atom": 9.37, "density_g_per_cm3": 5.3, "formation_energy_eV_per_atom": -1.661, "band_gap_eV": 1.12, "least_direct_gap_eV": 1.19, "magnetic_order": "antiferromagnetic", "net_spin_moment_μB_per_formula_unit": 0.0, "largest_atomic_spin_moment_μB": 1.54}, "measured": ["Measured at 293 K: a = 8.045 Å (Yamanaka, Physics and Chemistry of Minerals, 1986; COD 9005817). That crystal was made under high pressure. The relaxed volume is 0.8% larger. In the measured cell, the relaxed fractional coordinates put every atom within 0.01 Å of its measured place."], "notes_on_the_results": {"notes": ["Relaxed Ni₂SiO₄: space group Fd-3m, 14 atoms in the primitive cell, 9.37 Å³ per atom, 5.30 g/cm³", "Neighbours: Ni has 6 O at 2.06 Å [NiO₆ octahedron]. Si has 4 O at 1.67 Å [SiO₄ tetrahedron]. O has 1 Si at 1.67 Å and 3 Ni at 2.06 Å. The shortest Ni–Ni distance is 2.85 Å, Ni–Si 3.34 Å and Si–Si 3.49 Å.", "Formation energy: −1.661 eV per atom, from ferromagnetic fcc Ni (space group Fm-3m), Si (space group Fd-3m) and O₂ molecules.", "Magnetism: antiferromagnetic, with no net moment. Spins are opposed in 1/3 of the Ni–Ni pairs at 2.85 Å. The spins form (100) layers 2.0 Å apart, two up and two down. The moments within atomic spheres, whose radii are about 0.4 of each atom's shortest bond and so grow with it, are Ni ±1.54; O ±0.15 and ±0.06 μB.", "This is the lowest state found from seven collinear starts. On the structure relaxed from parallel spins, rougher runs with fewer k-points give the states these energies in meV per Ni, by the share of Ni–Ni pairs that are opposed: this order (1/3 at 2.85 Å and 2/3 at 4.94 Å), −12.6; 1/4 at 2.85 Å and half at 4.94 Å, −9.1; 2/3 at 2.85 Å and 1/3 at 4.94 Å, −3.9; parallel, 0. With each relaxed and with the full k-points, this state lies 12.9 meV per Ni below parallel spins. The list leaves out further states, from +15.3 up.", "Band gap (vdW-DF3-opt2): 1.12 eV, indirect. The least direct gap is 1.19 eV. That is in the zone of the magnetic cell, which is twice as large as the crystal's primitive cell and folds its bands."]}, "run_times": {"this_calculation": ["VASP, vdW-DF3-opt2 single point, 6 runs (14 atoms): from 28 s (4×4×4 k-mesh, light settings) to 2.0 min (4×4×4 k-mesh, spin-polarised, light settings) on 16 vCPUs, summing to 7.1 min.", "VASP, vdW-DF3-opt2 single point, 4 runs (28 atoms, spin-polarised): from 2.4 min (32 k-points, light settings) to 4.0 min (108 k-points) on 32 vCPUs (AMD EPYC), summing to 12 min.", "The learned potential PET-OMat, finite-difference Hessian to precondition DFT's relaxation, 2 runs: 8 s (14 atoms) and 12 s (28 atoms) on 4 vCPUs (AMD EPYC).", "VASP, vdW-DF3-opt2 relaxation (14 atoms, 4×4×4 k-mesh, spin-polarised, 4 steps): 4.0 min on 16 vCPUs (AMD EPYC).", "VASP, vdW-DF3-opt2 relaxation (28 atoms, 108 k-points, spin-polarised, 5 steps): 16 min on 32 vCPUs (AMD EPYC).", "VASP, vdW-DF3-opt2 single point with band energies (28 atoms, 108 k-points, bands at 56 k-points, spin-polarised): 13 min on 32 vCPUs (AMD EPYC).", "Together these used 25 vCPU-hours."]}}